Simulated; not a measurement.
{"property": "adsorption energy beyond DFT", "adsorbate": "NH2", "adsorbate_name": "amino radical", "adsorbate_formula": "H2N", "surface": "W(110), with half a layer of O in threefold hollows (2×1)", "series": ["Adsorption of NHx on W(110), with half a layer of O in threefold hollows (2×1), changing the number of H", "Adsorption of the radicals CH3, NH2, OH and F on W(110), with half a layer of O in threefold hollows (2×1), changing the element", "Adsorption of NH2 on metals with adsorbed O, changing the metal, with its usual cover of O"], "definition": "The energy of the slab with one adsorbate, less those of the relaxed clean slab and the free adsorbate, so that a negative one means binding. It has no zero-point, thermal or spin–orbit term.", "slab": "The slab was cut from the bulk crystal, with 4 atomic layers. The lowest 2 are held at the bulk's places. Its cell has 64 W and 8 O, and one adsorbate on one side, which is 0.88 per nm².", "structures": "A value beyond DFT is from single points on r²SCAN+rVV10's lattice and structures, and not at its own minimum. The structure with the adsorbate is the lowest found in which it stays whole, from poses that learned potentials proposed. Its N is bonded to 2 W of the surface.", "methods": {"RPA": "Exact exchange and the RPA's correlation on PBEsol's orbitals, with PAW, cutoffs of 570 eV for the orbitals and 200 eV for the response, and the DFT code's own corrections for that cutoff and for the mesh. It takes the whole slab, without spin, in a cell 22 Å high, with a shifted 2×2 mesh, and the free adsorbate in a box, spin-polarised, with 1 unpaired electron. The slab has Fermi–Dirac smearing of 0.1 eV.", "the functionals": "Plane-wave PAW DFT, with a dipole correction and Gaussian smearing of 0.2 eV, extrapolated to none. r²SCAN+rVV10 relaxed the slabs at a cutoff of 570 eV with a Γ-centred 3×3 mesh. rev-vdW-DF2, vdW-DF2 and RPBE each relaxed the lowest structure and its references again, with no search of its own (so a looser form may be lower in it) and with the slab scaled to its own lattice, at 510 eV (570 for vdW-DF2). The free adsorbate is in a box, at Γ with 0.01 eV of smearing. The DFT code's cutoffs are the middle of a smooth edge, and its single points have its search for lower electronic states. The slab's runs have no spin, and that with the adsorbate was tested for a magnetic state."}, "known_errors": {"beyond DFT": "This sort of face and adsorbate is unchecked against measurements. Against 14 measured energies of H, O, I, CH₃, CO and NO on late transition metals, RPA erred by 0.12 eV (6%) on average, which met our marks; r²SCAN+rVV10 erred by 0.54 eV (27%) in the same cases. In tests of convergence alone, a finer mesh or a higher response cutoff moved the RPA by 0.01 eV (1%) on average.", "the functionals": "This sort of face wasn't checked against measurements. On others r²SCAN+rVV10 mostly bound small adsorbates too strongly, with mean errors of 23% for atoms, radicals and CO on bare metals, 31% for other molecules there and 41% on bare conducting compounds. Against the RPA on its own structures, on Cu, Ru, Mo and TiN, r²SCAN+rVV10 bound molecules more strongly by 0.42 eV on average (44%, in 38 cases), and atoms and radicals by 0.45 eV (12%, in 17). rev-vdW-DF2 did so by 21% and 13%. In 70 random cases, two searches that were at least as thorough as this one differed by over 0.05 eV in five (by up to 1.2 eV, or about 50%), and in a sixth only one of them found a minimum with the molecule whole. So a lower structure is missed in a few per cent or more. In 25 cases, 1.3 to 2 times the area moved the energy by 0.02 eV on average (1%), and 0.19 at most. On ten metallic faces two more held layers moved CO's and O's energies by 0.06 eV on average (2%), and by 0.13 at most."}, "adsorption_energy_eV": {"RPA": -3.5, "r²SCAN+rVV10": -3.69, "rev-vdW-DF2": -3.73, "vdW-DF2": -3.12, "RPBE": -3.07}, "agreement": "All the methods agree on the sign.", "structure": {"about": "In Å, from the slab's nearest atom, with z along the outward normal.", "cell_ang": [[10.951, 0.0, 0.0], [-3.65, 10.325, 0.0], [0.0, 0.0, 25.0]], "adsorbate": ["N -1.29 0.17 1.68", "H -1.30 -0.63 2.31", "H -1.35 1.01 2.24"], "nearest_atoms_of_the_slab": ["W 0.00 0.00 0.00", "W -2.63 -0.04 0.00", "O -3.14 -1.77 1.10", "O 1.49 0.92 1.12", "O -4.08 0.91 1.10", "W -0.91 2.69 -0.15", "W -1.74 -2.65 -0.08", "O 0.52 3.47 1.07", "W -3.55 2.54 -0.07", "W 0.90 -2.51 -0.12"]}, "run_times": ["the RPA on PBEsol's orbitals, in the DFT code, 2 runs (72 to 75 atoms): 228 to 232 s each on one H100.", "the RPA on PBEsol's orbitals, for the free adsorbate, in the DFT code (3 atoms): 16 s on one H100."]}